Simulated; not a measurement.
{"material": "amorphous SiO₂", "defect": "Pd in place of Si", "method": "These results are calculated by density functional theory, in the hybrid HSE06 unless a key names another functional. The film is modelled by 6 periodic cells, with no surface, which were chosen from 12 for a low energy, a wide gap and few dangling bonds. First the learned potential PET-MAD-S 1.6 quenched them from the melt at about 80 K/ps, with springs to keep hot anions from pairing. r²SCAN then aged each by keeping whichever of over 100 local disturbances lowered it, and r²SCAN+rVV10 relaxed it to zero stress. Plain r²SCAN then relaxed its atoms once more. Each site is a random Si atom of a cell. The film only relaxes about the defect, and isn't melted or annealed with it, so an impurity that was there during growth may be bonded otherwise. Our plane-wave PAW DFT code relaxed each charge at fixed volume and spin, first in r²SCAN (500 eV) from distorted starts and from the neighbouring charges' structures, and then in HSE06 (450 eV) from the best of those, at the k-point (¼, ¼, ¼), with Γ too for the band edges. Spin–orbit coupling and zero-point motion are left out. Charged cells have Kumagai and Oba's correction, and vertical levels that of Gake et al., both in our own code, with the film's dielectric constants from perturbation theory in r²SCAN, at Γ in one to three of its cells.", "known_error": "In our tests, mostly on vacancies, H and main-group guests in oxides and nitrides, a site's thermodynamic level in HSE06 moved by 0.05 eV in VASP at the same structures (root mean square), by 0.2 in a cell four times as large, and by 0.2 with 60% more starts, which moved a mean of six sites by 0.1. Most hardly moved, and a few by 1 eV or more. Those starts moved HSE06's vertical levels by 0.4 eV, and formation energies in both HSE06 and r²SCAN by 0.2, apart from two sites in Si₃N₄. Where we compared them, HSE06's gaps of such cells lay from about 1.5 eV under measured ones (SiO₂ and AlN) to about 1 over (Nb₂O₅), so whether a level near an edge is in a real film's gap isn't settled.", "check_against_measurements": "In HSE06, eleven vertical levels in amorphous oxides were 0.9 eV from measured absorption, photoemission and detrapping energies (root mean square), which misses our bar of 0.6, though an absorption also has the attraction that these leave out. The error in a change was 1.2 eV, against 2.1 for predicting none. HSE06's thermodynamic levels in two silicate glasses failed against redox potentials in melts: under 80% of pairs were in order, and changes were worse than predicting none. A melt compensates each charge and these cells don't, and the errors follow the defect's charge, by about 1 eV for each unit.", "warnings": ["Some of these results are doubtful; see the notes after them."], "definitions": "A level is the Fermi level at which two relaxed charges are equal in energy, whatever barrier lies between them. A vertical level keeps the atoms of its first charge, and has no attraction between electron and hole. Each method's edges are its own highest filled and lowest empty levels of the same cell with nothing added. They can be tail states, and they and the film's own traps can lie on the miscoordinated atoms that a fast quench leaves. U is the level at which a charge gains an electron less that at which it loses one. It is given only at sites where every carrier is on or beside the defect, and the spin on the Pd changes in both steps with no bond between anions made or broken, so its mean needn't be the difference of the mean levels. A carrier counts as spread if under about half of it lies in a sphere of 15 atoms' volume. So small a cell can't hold a shallow, hydrogen-like state. A state with no unpaired electron is spin-restricted. Each method has its own state of each charge, which is the lowest that it found, except that one with a spread carrier has to be 0.7 eV lower to count, and one with a carrier trapped elsewhere 0.5 eV. Charges that weren't tried can be lower, as the film itself can trap further carriers. A bond is any contact within 0.45 Å of the covalent radii's sum that no third atom bridges at over 80°. Formation energies have the Fermi level at the method's own valence edge, and exchange atoms with fcc Pd and Si. They leave out what the glass itself gained, where undoing the defect shows a gain. If the Pd held all the change, its formal valence would be the charge plus 4.", "charges_tried": ["+1", "0", "−1", "−2"], "charges_left_out_as_too_large_for_the_cell": ["−3", "−4"], "sites": 6, "levels": [{"charges": "+1/0", "above_valence_edge_in_hse06_ev": {"mean": 0.88, "standard_deviation": 0.38, "sites": 6}, "below_conduction_edge_in_hse06_ev": {"mean": 6.62, "standard_deviation": 0.4, "sites": 6}, "above_valence_edge_by_site_in_hse06_ev": [0.87, 0.65, 0.8, 0.78, 1.62, 0.55], "above_valence_edge_in_r2scan_ev": {"mean": 0.31, "standard_deviation": 0.16, "sites": 6}}, {"charges": "0/−1", "above_valence_edge_in_hse06_ev": {"mean": 2.82, "standard_deviation": 0.21, "sites": 6}, "below_conduction_edge_in_hse06_ev": {"mean": 4.67, "standard_deviation": 0.21, "sites": 6}, "above_valence_edge_by_site_in_hse06_ev": [2.73, 3.13, 2.92, 2.71, 2.89, 2.53], "above_valence_edge_in_r2scan_ev": {"mean": 2.24, "standard_deviation": 0.15, "sites": 6}}, {"charges": "−1/−2", "above_valence_edge_in_hse06_ev": {"mean": 5.1, "standard_deviation": 0.17, "sites": 6}, "below_conduction_edge_in_hse06_ev": {"mean": 2.39, "standard_deviation": 0.18, "sites": 6}, "above_valence_edge_by_site_in_hse06_ev": [5.12, 4.9, 5.4, 5.14, 4.97, 5.06], "above_valence_edge_in_r2scan_ev": {"mean": 4.4, "standard_deviation": 0.13, "sites": 6}}], "vertical_levels": [{"from_charge": "+1", "to_charge": "0", "above_valence_edge_in_hse06_ev": {"mean": 1.85, "standard_deviation": 0.41, "sites": 6}, "below_conduction_edge_in_hse06_ev": {"mean": 5.64, "standard_deviation": 0.42, "sites": 6}, "above_valence_edge_by_site_in_hse06_ev": [1.86, 1.49, 1.84, 1.74, 2.63, 1.58]}, {"from_charge": "0", "to_charge": "+1", "above_valence_edge_in_hse06_ev": {"mean": -0.16, "standard_deviation": 0.11, "sites": 6}, "below_conduction_edge_in_hse06_ev": {"mean": 7.65, "standard_deviation": 0.11, "sites": 6}, "above_valence_edge_by_site_in_hse06_ev": [-0.1, -0.12, -0.13, -0.17, -0.05, -0.37], "notes_on_hse06": ["At all 6 sites it lies within the valence band."]}, {"from_charge": "0", "to_charge": "−1", "above_valence_edge_in_hse06_ev": {"mean": 3.93, "standard_deviation": 0.32, "sites": 6}, "below_conduction_edge_in_hse06_ev": {"mean": 3.56, "standard_deviation": 0.32, "sites": 6}, "above_valence_edge_by_site_in_hse06_ev": [3.85, 4.46, 4.05, 3.72, 3.98, 3.52]}, {"from_charge": "−1", "to_charge": "0", "above_valence_edge_in_hse06_ev": {"mean": 1.81, "standard_deviation": 0.13, "sites": 6}, "below_conduction_edge_in_hse06_ev": {"mean": 5.68, "standard_deviation": 0.13, "sites": 6}, "above_valence_edge_by_site_in_hse06_ev": [1.81, 1.99, 1.87, 1.77, 1.86, 1.59]}, {"from_charge": "−1", "to_charge": "−2", "above_valence_edge_in_hse06_ev": {"mean": 6.51, "standard_deviation": 0.17, "sites": 6}, "below_conduction_edge_in_hse06_ev": {"mean": 0.98, "standard_deviation": 0.18, "sites": 6}, "above_valence_edge_by_site_in_hse06_ev": [6.41, 6.79, 6.52, 6.55, 6.52, 6.28]}, {"from_charge": "−2", "to_charge": "−1", "above_valence_edge_in_hse06_ev": {"mean": 3.75, "standard_deviation": 0.48, "sites": 6}, "below_conduction_edge_in_hse06_ev": {"mean": 3.74, "standard_deviation": 0.48, "sites": 6}, "above_valence_edge_by_site_in_hse06_ev": [4.0, 3.06, 4.31, 3.95, 3.26, 3.93]}], "u_by_charge_in_hse06_ev": {"0": {"mean": 2.08, "standard_deviation": 0.25, "sites": 5}, "−1": {"mean": 2.28, "standard_deviation": 0.29, "sites": 6}}, "states_in_hse06": [{"charge": "+1", "sites_by_where_its_carriers_lie": {"on or beside the defect": 6}, "sites_where_it_is_the_lowest_of_the_charges_tried_somewhere_in_the_gap": 6, "sites_by_unpaired_electrons": {"1": 6}, "sites_by_element_with_most_spin": {"Pd": 4, "O": 2}, "sites_with_a_new_bond_between_anions": {"O–O": 1}, "spin_on_the_added_Pd_where_the_state_has_unpaired_electrons": {"mean": 0.34, "standard_deviation": 0.09, "sites": 6}, "bonds_of_the_added_Pd": {"O": {"mean_number": 4.3, "mean_length_angstrom": 1.93}}, "formation_energy_in_r2scan_ev": {"mean": 10.79, "standard_deviation": 0.31, "sites": 6}}, {"charge": "0", "sites_by_where_its_carriers_lie": {"on or beside the defect": 6}, "sites_where_it_is_the_lowest_of_the_charges_tried_somewhere_in_the_gap": 6, "sites_by_unpaired_electrons": {"2": 3, "0": 3}, "sites_by_element_with_most_spin": {"Pd": 3}, "spin_on_the_added_Pd_where_the_state_has_unpaired_electrons": {"mean": 0.89, "standard_deviation": 0.02, "sites": 3}, "bonds_of_the_added_Pd": {"O": {"mean_number": 4.3, "mean_length_angstrom": 1.93}}, "formation_energy_in_r2scan_ev": {"mean": 11.1, "standard_deviation": 0.32, "sites": 6}}, {"charge": "−1", "sites_by_where_its_carriers_lie": {"on or beside the defect": 6}, "sites_where_it_is_the_lowest_of_the_charges_tried_somewhere_in_the_gap": 6, "sites_by_unpaired_electrons": {"1": 6}, "sites_by_element_with_most_spin": {"Pd": 6}, "spin_on_the_added_Pd_where_the_state_has_unpaired_electrons": {"mean": 0.61, "standard_deviation": 0.02, "sites": 6}, "bonds_of_the_added_Pd": {"O": {"mean_number": 4.2, "mean_length_angstrom": 1.97}}, "formation_energy_in_r2scan_ev": {"mean": 13.34, "standard_deviation": 0.3, "sites": 6}}, {"charge": "−2", "sites_by_where_its_carriers_lie": {"on or beside the defect": 6}, "sites_where_it_is_the_lowest_of_the_charges_tried_somewhere_in_the_gap": 6, "sites_by_unpaired_electrons": {"0": 3, "2": 3}, "sites_by_element_with_most_spin": {"Pd": 3}, "spin_on_the_added_Pd_where_the_state_has_unpaired_electrons": {"mean": 1.47, "standard_deviation": 0.04, "sites": 3}, "bonds_of_the_added_Pd": {"O": {"mean_number": 4.0, "mean_length_angstrom": 2.05}}, "formation_energy_in_r2scan_ev": {"mean": 17.73, "standard_deviation": 0.41, "sites": 6}}], "film": {"cells": 6, "atoms_in_a_cell": {"O": 72, "Si": 36}, "atoms_of_all_its_cells_by_number_of_bonds_in_r2scan": {"O": {"2": 432}, "Si": {"4": 216}}, "density_in_r2scan_rvv10_g_per_cm3": 2.26, "static_dielectric_constant_in_r2scan": 3.8, "electronic_dielectric_constant_in_r2scan": 2.14, "gap_in_hse06_ev": 7.49, "gap_in_r2scan_ev": 6.37, "cells_found_to_trap_one_hole_stably_with_nothing_added_in_hse06": "2 of 6", "cells_found_to_trap_one_electron_stably_with_nothing_added_in_hse06": "1 of 6"}, "notes_on_the_results": {"warnings": ["HSE06 often shares a hole between two O in silica, as at five of our six sites of Al there, where spin resonance finds it on one."]}, "run_times": ["a batch of r²SCAN relaxations in our DFT code, 127 runs (108 atoms): 15 to 1,688 s each on 16 vCPUs (AMD EPYC, Intel Xeon).", "a batch of r²SCAN single points in our DFT code, 6 runs (108 atoms): 9 to 12 s each on 16 vCPUs (AMD EPYC).", "a batch of HSE06 relaxations in our DFT code, 36 runs (108 atoms): 73 to 5,754 s each on 16 vCPUs (AMD EPYC, Intel Xeon).", "a batch of HSE06 single points in our DFT code, 12 runs (108 atoms): 28 to 1,364 s each on 16 vCPUs (AMD EPYC)."]}